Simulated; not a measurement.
{"formula": "KClO3", "space_group": "P2_1/m", "property": "relaxed structure and ground state", "method": {"name": "r²SCAN0", "program": "dft", "in_general": "The crystal is relaxed with density functional theory in a plane-wave PAW code, using r²SCAN0, a hybrid of r²SCAN with a quarter of exact exchange, with spin. DFT starts from a learned potential's guess (PET-MAD or PET-OMat) where that lies near the starting structure, and from the starting structure too where the guess goes far. A few collinear magnetic orders are tried wherever a moment survives, and the relaxation keeps the starting symmetry unless such an order lowers it. All this is at 0 K, for perfectly ordered crystals, without zero-point energy, spin–orbit coupling, a Hubbard U or long-range dispersion forces. Here r²SCAN relaxes each crystal first and searches its magnetic orders. r²SCAN0 then relaxes it again on a coarser k-mesh, and its energy is corrected to the usual mesh by the change that r²SCAN shows between the two. In HSE06, where we tested it, that leaves an error of about 2 meV per atom in an insulator, and up to 20 in a metal. Where both functionals give a crystal no moments and a gap of over 0.15 eV, and r²SCAN shows that the coarser mesh displaces its structure, that is corrected in the same way."}, "structure": {"cell": {"a": 4.617, "b": 5.562, "c": 6.892, "beta": 107.89}, "sites": [["K", "2e", 0.1482, 0.25, 0.2905], ["Cl", "2e", 0.4448, 0.25, 0.8259], ["O", "2e", 0.7788, 0.25, 0.8831], ["O", "4f", 0.3394, 0.038, 0.6962]], "relaxed_in": "r²SCAN0", "starting_structure": "a measured one from the Crystallography Open Database", "before_relaxation": {"space_group": "P2_1/m", "cell": {"a": 4.63, "b": 5.568, "c": 6.968, "beta": 108.37}, "sites": [["K", "2e", 0.1469, 0.25, 0.2914], ["Cl", "2e", 0.4465, 0.25, 0.8255], ["O", "2e", 0.7844, 0.25, 0.8835], ["O", "4f", 0.3399, 0.0361, 0.6943]]}}, "values": {"volume_Å3_per_atom": 16.84, "density_g_per_cm3": 2.42, "formation_energy_eV_per_atom": -0.753, "band_gap_eV": 8.43, "least_direct_gap_eV": 8.44, "magnetic_order": "none"}, "measured": ["Measured at an unlisted temperature: a = 4.630 Å, b = 5.568 Å, c = 6.968 Å and β = 108.37° (Acta Crystallographica B 37, 913, 1981; COD 2106873). The relaxed volume is 1.2% smaller. In the measured cell, the relaxed fractional coordinates put every atom within 0.03 Å of its measured place."], "notes_on_the_results": {"notes": ["Relaxed KClO₃: space group P2_1/m, 10 atoms in the primitive cell, 16.84 Å³ per atom, 2.42 g/cm³", "Neighbours: K has 9 O at 2.79 to 3.09 Å. Cl has 3 O at 1.47 Å. O1 has 1 Cl at 1.47 Å and 3 K (1 at 2.80 and 2 at 3.09 Å). O2 has 1 Cl at 1.47 Å and 3 K (1 at 2.79, 1 at 2.83 and 1 at 2.91 Å).", "Formation energy: −0.753 eV per atom, from bcc K (space group Im-3m), Cl₂ molecules and O₂ molecules.", "Magnetism: no moments.", "r²SCAN had relaxed the crystal to 17.04 Å³ per atom.", "Band gap (r²SCAN0): 8.43 eV, indirect, from the zone-boundary point k = (0.5, 0, −0.5) to a point near k = (0.5, 0.33, −0.49). The least direct gap is 8.44 eV, at a point near k = (0.5, 0.3, −0.5). On this structure r²SCAN's gap is 6.13 eV, from a point near k = (0.5, 0.19, −0.5) to a point near k = (0.5, 0.33, −0.49), and its least direct gap is 6.14 eV. Here k is in the reciprocal axes of the conventional cell."]}, "run_times": {"this_calculation": ["r²SCAN single point, 4 runs (10 atoms): from 3 s (24 k-points) to 8 s (240 k-points) on 4 vCPUs (AMD EPYC), summing to 25 s.", "r²SCAN relaxation (10 atoms, 48 k-points, 7 steps): 11 s on 4 vCPUs (AMD EPYC).", "r²SCAN0 relaxation (10 atoms, 24 k-points, 8 steps): 31 s on 16 vCPUs (AMD EPYC).", "r²SCAN single point with band energies (10 atoms, 60 k-points, bands at 129 k-points): 7 s on 16 vCPUs (AMD EPYC).", "r²SCAN single point with band energies, 2 runs (10 atoms, 60 k-points): 4 s (bands at 15 k-points) and 7 s (bands at 58 k-points) on 4 vCPUs (AMD EPYC).", "r²SCAN0 single point with band energies (10 atoms, 36 k-points, bands at 4 k-points): 11 s on 16 vCPUs (Intel Xeon).", "Together these used 16 vCPU-minutes."]}}